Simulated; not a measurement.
{"reaction": "TeBr2 + H2O → TeBr(OH) + HBr", "what": "Exchange of Br in tellurium dibromide with H2O, in the gas", "ligands": {"OH": "hydroxo"}, "about": "Each species is calculated as one uncharged molecule in vacuum, in its lowest form found, whatever its form in a real solid, liquid or vapour. Molecules are chosen to fill series, and some have never been made.", "series": ["Exchange of Br in MBr2 with H2O, in the gas", "Exchange of X in TeX2 with H2O, in the gas"], "method": {"program": "The DFT code, in Gaussian basis sets, with all electrons and scalar relativity (X2C).", "structures": "Shapes, conformers and spins were searched with the learned potential OrbMol-v2. The lowest few of each spin were then relaxed in PBE0-D3(BJ), which also gave the harmonic vibrations. That used x2c-TZVPPall on C and H, and the energies' basis on other atoms.", "energies": "Single points on those structures, each with a search for lower electronic states, in x2c-TZVPPall (quadruple zeta from K on) with added diffuse functions, and with no counterpoise correction. Open shells are unrestricted, and so is a singlet where that lowers it. Each species has the spin that is lowest in ωB97M-V, which is the main method. ωB97M(2) is a double hybrid.", "CCSD(T)": "On restricted Hartree–Fock orbitals, in x2c-TZVPPall, plus MP2's change on going to x2c-QZVPPall with added diffuse functions. Hf to Hg instead have cc-pwCVTZ-PP and cc-pwCVQZ-PP, with core potentials. The valence is correlated, with any shells just under it, and the rest is frozen. It isn't extrapolated to a complete basis.", "thermal_terms": "An ideal gas at 1 bar, of rigid rotors with PBE0-D3(BJ)'s unscaled harmonic vibrations. The entropy of modes under about 100 cm⁻¹ is damped by Grimme's formula. Only one conformer counts, so entropies and free energies of floppy molecules are rough. All the methods share these terms, and the spin–orbit shift.", "charges_and_bond_orders": "Intrinsic charges and spin populations come from the DFT code's own form of intrinsic atomic orbitals, and bond orders are Wiberg–Mayer indices in similar orbitals.", "spin_orbit_coupling": "Its shift is that of self-consistent two-component PBE0, in a triple-zeta basis with spin–orbit core potentials on heavy atoms. A light degenerate radical has its first-order lowering instead, and a free F, Cl or Br atom has its hydride's shift plus that lowering (an atom's from the DFT code's built-in PBE atom)."}, "check_against_measurements": "This reaction counts as unchecked, as the check had too few cases like it. On 30 measured exchange enthalpies (nearly all the mean, per ligand, of replacing all of a centre's halides, methyls or hydrides with HF or water), ωB97M-V is off by a mean of 5 kJ/mol (11%), and passes the marks that were set beforehand.", "check_of_the_search": "Of 139 random reactions that were searched again, with 2.5 times the effort and other random starts, 0 of 263 species and 2 of 32 saddles came out over 4 kJ/mol lower. The largest fall in a barrier was 41 kJ/mol (13%). The reaction enthalpies moved by a mean of 0.1 kJ/mol (0.04%). That leaves out 1 whose repeat hadn't ended.", "products_less_reactants": {"enthalpy_at_298_K_kJ_per_mol": {"ωB97M-V": 67.2, "PBE0-D3(BJ)": 75.4, "r²SCAN-D4": 66.7, "ωB97M(2)": 66.8, "CCSD(T)": 68.7}, "agreement": "The 5 values agree on its sign. They span 9 kJ/mol, or 13% of ωB97M-V's.", "its_parts_kJ_per_mol": {"ωB97M-V electronic energy": 73.8, "spin–orbit shift": 1.4, "PBE0-D3(BJ) zero-point energy": -6.4, "heating to 298 K": -1.6}, "PBE0-D3(BJ)_entropy_at_298_K_J_per_mol_K": 4, "ωB97M-V_Gibbs_energy_at_1_bar_kJ_per_mol": {"298 K": 66, "500 K": 64, "700 K": 62}, "D3(BJ)_dispersion's_part_of_PBE0's_value_kJ_per_mol": 2.1}, "barrier": {"path": "One step, in the reactant's spin, in which one molecule of the co-reactant binds to the centre, and passes a hydrogen to the leaving ligand's donor atom. No other mechanism was searched, and one may be faster. Any complex of the two reactants isn't calculated here. Where a Lewis acid meets a base such as NH3 or H2O, the barrier from their complex can be higher by 100 kJ/mol or more.", "search": "It's the lowest found in 16 tries with the learned potential OrbMol-v2, refined in PBE0-D3(BJ). It was followed downhill to both sides in PBE0-D3(BJ) too.", "check_against_measurements": "This kind of step is unchecked, as the check had no such case. A check on 9 measured activation energies (of β-hydride elimination from alkyls of B, Al and Ga, and of the decay of SiH4, Si2H6 and GeH4) missed its marks, as only 5 gave a saddle in PBE0. With ωB97M-V added for such saddles, 9 of the same cases give one, and ωB97M-V is off by a mean of 10 kJ/mol (6.3%), and most on Si2H6, whose saddle lies under its products. Its changes between like molecules are 83% off, and too few are clear for a verdict.", "from_the_separate_reactants_to_the_saddle_without_tunnelling": {"enthalpy_at_298_K_kJ_per_mol": {"ωB97M-V": 70.3, "PBE0-D3(BJ)": 63.8, "r²SCAN-D4": 52.3, "ωB97M(2)": 70.3, "CCSD(T)": 73.1}, "agreement": "The 5 values agree on its sign. They span 21 kJ/mol, or 30% of ωB97M-V's.", "its_parts_kJ_per_mol": {"ωB97M-V electronic energy": 80.8, "spin–orbit shift": 0.3, "PBE0-D3(BJ) zero-point energy": -5.6, "heating to 298 K": -5.2}, "PBE0-D3(BJ)_entropy_at_298_K_J_per_mol_K": -146, "ωB97M-V_Gibbs_energy_at_1_bar_kJ_per_mol": {"298 K": 114, "500 K": 145, "700 K": 175}, "D3(BJ)_dispersion's_part_of_PBE0's_value_kJ_per_mol": -5.7}, "saddle_in_PBE0-D3(BJ)": {"imaginary_wavenumber_cm⁻¹": 474, "breaking": [{"bond": "O–H", "length_Å": 1.353, "order": 0.3}, {"bond": "Te–Br", "length_Å": 3.122, "order": 0.18}], "forming": [{"bond": "Br–H", "length_Å": 1.59, "order": 0.62}, {"bond": "Te–O", "length_Å": 2.036, "order": 0.68}], "moving_hydrogen's_intrinsic_charge_e": 0.24, "centre's_intrinsic_charge_e": 0.66, "atoms_Å": "Te 0.000 0.000 0.000; Br -1.523 1.091 1.649; Br 2.736 -0.615 -1.372; O 1.610 1.047 0.677; H 2.421 0.410 -0.198; H 1.523 1.970 0.409"}}, "rates": {"method": "Transition-state theory for this one path, with no tunnelling or recrossing, for a free precursor molecule in 100 Pa of the co-reactant. It's capped where the step or its reverse would outrun the collisions of hard spheres 5 Å across. Where the two bind by over about 90 kJ/mol, most of the precursor can be held as their complex, and reacts more slowly than this. It's the forward rate alone, in the high-pressure limit, so a small molecule at a reactor's pressure can be far slower, and a surface far faster. The rates aren't checked against measurements, and an error of 10 kJ/mol changes one 8-fold at 300 °C. The methods share their entropies, whose error can be tenfold too, and isn't in the spread.", "200 °C": {"log10_of_the_rate_per_s": {"ωB97M-V": -5.5, "PBE0-D3(BJ)": -4.8, "r²SCAN-D4": -3.5, "ωB97M(2)": -5.5, "CCSD(T)": -5.8}, "spread_across_methods_in_powers_of_ten": 2.3, "in_ωB97M-V": {"set_by": "the saddle", "ΔH_kJ_per_mol": 70, "log10_of_the_prefactor_of_exp(−ΔH/RT)_per_s": 2.3}}, "300 °C": {"log10_of_the_rate_per_s": {"ωB97M-V": -4.1, "PBE0-D3(BJ)": -3.5, "r²SCAN-D4": -2.5, "ωB97M(2)": -4.1, "CCSD(T)": -4.4}, "spread_across_methods_in_powers_of_ten": 1.9, "in_ωB97M-V": {"set_by": "the saddle", "ΔH_kJ_per_mol": 71, "log10_of_the_prefactor_of_exp(−ΔH/RT)_per_s": 2.4}}, "400 °C": {"log10_of_the_rate_per_s": {"ωB97M-V": -3.1, "PBE0-D3(BJ)": -2.6, "r²SCAN-D4": -1.7, "ωB97M(2)": -3.1, "CCSD(T)": -3.3}, "spread_across_methods_in_powers_of_ten": 1.6, "in_ωB97M-V": {"set_by": "the saddle", "ΔH_kJ_per_mol": 72, "log10_of_the_prefactor_of_exp(−ΔH/RT)_per_s": 2.5}}}, "species": [{"species": "TeBr2", "name": "tellurium dibromide", "formula": "Br2Te", "spin": "singlet", "starts_relaxed": {"by the learned potential": 8, "by DFT, until clearly higher": 3}, "in_PBE0-D3(BJ)": {"bonds_to_the_centre": [{"ligand": "Br", "count": 2, "distances_Å": {"Te–Br": 2.474}, "bond_order": 0.95, "relaxed_force_constant_N_per_m": 201, "ligand's_intrinsic_charge_e": -0.22}], "angles_degrees": {"Br–Te–Br": [100]}, "centre's_charge_e": {"intrinsic": 0.43, "Bader": 0.67}, "dipole_moment_D": 1.34, "highest_filled_level_eV": -6.53, "orbital_gap_eV": 3.63, "zero_point_energy_kJ_per_mol": 3.7, "entropy_at_298_K_J_per_mol_K": 325, "strongest_harmonic_infrared_bands_[cm⁻¹,km/mol]": [[263, 32]], "atoms_Å": "Te 0.000 0.000 0.000; Br -0.726 -0.404 2.330; Br 2.048 -1.386 -0.062"}}, {"species": "H2O", "name": "water", "formula": "H2O", "smiles": "O", "spin": "singlet"}, {"species": "TeBr(OH)", "name": "bromo(hydroxo)tellurium", "formula": "HBrOTe", "spin": "singlet", "starts_relaxed": {"by the learned potential": 24, "by DFT, until clearly higher": 3}, "in_PBE0-D3(BJ)": {"bonds_to_the_centre": [{"ligand": "Br", "count": 1, "distances_Å": {"Te–Br": 2.483}, "bond_order": 0.93, "relaxed_force_constant_N_per_m": 196, "ligand's_intrinsic_charge_e": -0.25}, {"ligand": "OH", "count": 1, "distances_Å": {"Te–O": 1.946}, "bond_order": 0.85, "relaxed_force_constant_N_per_m": 342, "ligand's_intrinsic_charge_e": -0.4}], "angles_degrees": {"Br–Te–O": [99]}, "centre's_charge_e": {"intrinsic": 0.65, "Bader": 0.91}, "dipole_moment_D": 1.82, "highest_filled_level_eV": -6.41, "orbital_gap_eV": 3.98, "zero_point_energy_kJ_per_mol": 38.1, "entropy_at_298_K_J_per_mol_K": 320, "strongest_harmonic_infrared_bands_[cm⁻¹,km/mol]": [[263, 15], [424, 90], [635, 74], [1023, 57], [3864, 114]], "atoms_Å": "Te 0.000 0.000 0.000; Br 1.483 -1.598 1.189; O -1.285 -1.259 -0.739; H -0.942 -1.609 -1.566"}}, {"species": "HBr", "name": "hydrogen bromide", "formula": "HBr", "smiles": "Br", "spin": "singlet"}], "run_times": ["search over shapes, conformers and spins, with the learned potential OrbMol-v2, 4 runs (2 to 4 atoms): 10 to 17 s each on 4 vCPUs (AMD EPYC).", "PBE0-D3(BJ) relaxations and vibrations, in the DFT code, 4 runs (2 to 4 atoms): 6 to 212 s each on 4 vCPUs (AMD EPYC).", "single points in four functionals, with PBE0's charges and bond orders, in the DFT code, 5 runs (2 to 6 atoms): 10 to 163 s each on 4 vCPUs (AMD EPYC).", "PBE0 single points without and with spin–orbit coupling, in the DFT code, 5 runs (2 to 6 atoms): 3 to 17 s each on 4 vCPUs (AMD EPYC).", "CCSD(T) in a triple-zeta basis, and MP2 in a quadruple-zeta one, in the DFT code, 2 runs (3 to 4 atoms): 15 to 16 s each on 8 vCPUs (AMD EPYC).", "CCSD(T) in a triple-zeta basis, and MP2 in a quadruple-zeta one, in the DFT code, 2 runs (2 to 3 atoms): 3 s each on 4 vCPUs (AMD EPYC).", "search for the saddle point, with the learned potential OrbMol-v2 (6 atoms): 73 s on 4 vCPUs (AMD EPYC).", "PBE0-D3(BJ) saddle search and vibrations, in the DFT code (6 atoms): 512 s on 4 vCPUs (AMD EPYC).", "CCSD(T) in a triple-zeta basis, and MP2 in a quadruple-zeta one, in the DFT code (6 atoms): 31 s on 16 vCPUs (AMD EPYC)."]}